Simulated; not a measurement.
{"formula": "Sc3ZrN4", "space_group": "Cmmm", "property": "phonon-limited electrical resistivity", "method": {"name": "Harmonic phonons and their coupling to the electrons by linear response in r²SCAN, without spin–orbit coupling, and then the Boltzmann equation, whose result our own script scales to the converged plasma energy", "program": "dft", "known_error": "In our tests it gave 0.35 to 1.6 times the measured resistivities of 37 compounds, and typically 0.85 times."}, "notes": ["The mesh of phonons stands for a supercell 11 Å wide. The electrons' smearing of 0.4 eV, with which the phonons were calculated, can hide a weak charge-density wave. For the sums over the Fermi surface, the phonons and their coupling were interpolated onto a much denser mesh.", "The resistivity that is given without an axis is the inverse of the conductivity's mean over directions, the mean free path is a mean too, and the plasma energy a root mean square.", "In our tests on 20 superconductors, λ in r²SCAN was typically 1.5 times the value inferred from experiment."], "caution": "Some of these results are doubtful; see the notes after them.", "structure": {"cell": {"a": 6.39, "b": 9.029, "c": 3.197}, "sites": [["Sc", "2a", 0, 0, 0], ["Sc", "4f", 0.25, 0.25, 0.5], ["Zr", "2b", 0.5, 0, 0], ["N", "4h", 0.251, 0, 0.5], ["N", "4i", 0, 0.2512, 0]], "relaxed_in": "r²SCAN", "starting_structure": "a calculated one from the Alexandria database"}, "values": {"resistivity_300K_microohm_cm": 11, "resistivity_by_axis_300K_microohm_cm": {"a": 11, "b": 11, "c": 11}, "resistivity_rise_300K_percent_per_K": 0.52, "resistivity_77K_microohm_cm": 0.39, "resistivity_of_8nm_wire_along_best_of_three_axes_300K_microohm_cm": 26, "current_weighted_mean_free_path_300K_nm": 16, "drude_lifetime_300K_fs": 17, "electronic_thermal_conductivity_by_wiedemann_franz_300K_W_per_m_K": 66, "plasma_energy_eV": 5.1, "plasma_energy_by_axis_eV": {"a": 5.1, "b": 4.9, "c": 5.1}, "root_mean_square_fermi_speed_1e6_m_per_s": 0.87, "states_of_both_spins_at_fermi_level_per_eV_per_atom": 0.15, "electron_phonon_coupling_lambda": 0.28, "transport_electron_phonon_coupling": 0.35, "phonon_energy_below_which_half_of_the_transport_coupling_lies_meV": 57, "phonon_energy_below_which_half_of_the_resistivity_at_77K_lies_meV": 25}, "ground_state": {"method": "r²SCAN", "program": "dft", "energy_above_hull_meV_per_atom": 0, "magnetic_order": "none"}, "notes_on_the_results": {"notes": ["In μΩ cm, the resistivity is 1207 times the transport coupling, λ_tr, over the square of the plasma energy in eV, times 0.73 for how fully 300 K excites the phonons, and times 0.92 for the rest: the current favours the states that scatter least, and the bands change within kT of the Fermi level. The rise with temperature and the value at 77 K are by Ziman's formula, which at 77 K lay 10 to 80% above the full Boltzmann equation in our tests.", "The wire is a square one along b, the best of three directions at right angles, whose walls scatter every electron diffusely. Wires in other directions may differ: in our two tests on cubic metals, they gave up to 7% more in NiAl, and about twice as much in ReO₃.", "The mean free path isn't scaled to the converged plasma energy, and its convergence with the mesh for the Fermi surface wasn't checked. With an eighth of the points on the mesh for the Fermi surface, the resistivity comes out 2% lower, and changes by up to 2% along single directions, and the wire's differs by 1%. The full mesh's density of states is within 3% of the converged one. The phonons' own mesh wasn't refined. At q = (0, 0, 0.5), q = (0, 1, 0.5) and q = (0.5, 0.5, 0) in the reciprocal axes of the cell that is given, where a distortion would double the primitive cell, the phonons are merely interpolated, so an instability there could be missed."]}, "run_times": {"this_property": ["r²SCAN single point, 2 runs (8 atoms): 3 s (96 k-points) and 11 s (960 k-points) on 4 vCPUs (Intel Xeon 6975P-C).", "r²SCAN relaxation (8 atoms, 384 k-points, 4 steps): 7 s on 4 vCPUs (Intel Xeon 6975P-C).", "r²SCAN DFPT electron–phonon coupling with its ground state, Boltzmann resistivity and Eliashberg equations (8 atoms, 324 k-points, 12-point q-mesh, 6,144-point fine k- and q-mesh): 43 min on 60 vCPUs (AMD EPYC).", "Together these used 43 vCPU-hours."]}}